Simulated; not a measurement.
{"formula": "K2Zn(NH2)4", "space_group": "P-1", "property": "surface energy and band edges", "of": {"face": "(0 0 1)", "termination": "H, with H at 0.50 Å beneath it as cut"}, "method": {"name": "r²SCAN on a slab, with HSE06 for the band edges that are marked so", "program": "dft", "known_error": "In our tests on ten faces, ionisation energies were on average 0.4 eV off in HSE06 and 0.8 in r²SCAN, and up to 1.1 and 1.7 too low (MgO), and seven faces' affinities 0.3 and 0.4 eV off on average, and up to 0.9 and 1.2; the surface energy is untested."}, "notes": ["The band edges are the crystal's own, and leave out the face's states in the gap.", "The cut isn't flat, but goes round some atoms.", "The cut breaks 4.5 K–N (2.99 Å) bonds per nm², besides 4.5 K–N (3.32 Å) contacts, for the two new faces together.", "The slab is bare and stoichiometric. A learned potential (PET-OMat) chose its cut and starting positions, from which r²SCAN relaxed it, with its middle held. A reconstruction may have been missed.", "The remaining notes are on the crystal's structure and ground state.", "The gap in r²SCAN is typically 20 to 30% too narrow, by our tests."], "caution": "Some of these results are doubtful; see the notes after them.", "values": {"surface_energy_J_per_m2": 0.13, "ionisation_energy_eV": 4.13, "electron_affinity_eV": 1.6, "ionisation_energy_hse06_eV": 4.82, "electron_affinity_hse06_eV": 1.29, "gap_at_face_eV": 2.44, "filled_surface_states_above_valence_top_eV": 0.1, "tensile_surface_stress_averaged_over_directions_N_per_m": 0.1, "outer_atoms_move_out_from_slab_middle_A": {"H": 0.01}}, "structure": {"cell": {"a": 6.688, "b": 7.427, "c": 7.888, "alpha": 72.67, "beta": 84.77, "gamma": 63.98}, "sites": [["K", "2i", 0.2036, 0.0639, 0.3203], ["K", "2i", 0.2499, 0.0026, 0.8654], ["Zn", "2i", 0.2845, 0.6003, 0.2306], ["N", "2i", 0.0744, 0.7262, 0.415], ["N", "2i", 0.0986, 0.694, 0.0024], ["N", "2i", 0.4601, 0.2812, 0.3323], ["N", "2i", 0.5039, 0.7343, 0.1812], ["H", "2i", 0.0311, 0.344, 0.5549], ["H", "2i", -0.0027, 0.6196, 0.0349], ["H", "2i", 0.1784, 0.6537, 0.5262], ["H", "2i", 0.2086, 0.6141, 0.9226], ["H", "2i", 0.3886, 0.3484, 0.7098], ["H", "2i", 0.3843, 0.7308, 0.6517], ["H", "2i", 0.4115, 0.2531, 0.4604], ["H", "2i", 0.3995, 0.317, 0.9179]], "relaxed_in": "r²SCAN", "starting_structure": "a calculated one from the Materials Project", "slab": {"atoms": 90, "thickness_A": 22.6, "surface_cell": {"a": 6.69, "b": 7.43, "gamma": 64.0}}}, "ground_state": {"method": "r²SCAN", "program": "dft", "energy_above_hull_meV_per_atom": 0, "magnetic_order": "none"}, "notes_on_the_results": {"notes": ["The face is weakly bound and r²SCAN lacks long-range dispersion forces, so its surface energy may be too low."]}, "run_times": {"this_property": ["The learned potential PET-OMat, first guess at the structure, which DFT may not use (30 atoms): 17 s on 4 vCPUs (AMD EPYC).", "The learned potential PET-OMat, screening and relaxations of candidate slabs, 3 runs (at most 128 atoms): from 3.7 min (1 face) to 22 min (15 faces) on 16 vCPUs (AMD EPYC), summing to 31 min.", "r²SCAN relaxation in a fixed cell, 6 runs (9 k-points, cell with vacuum): from 15 s (90 atoms, 4 steps) to 67 s (60 atoms, 6 steps) on 16 vCPUs, summing to 3.4 min.", "r²SCAN single point, 12 runs: from 3 s (30 atoms, 36 k-points) to 11 s (90 atoms, 9 k-points, cell with vacuum) on 16 vCPUs (AMD EPYC), summing to 83 s.", "r²SCAN single point with band energies, 4 runs: from 3 s (30 atoms, 36 k-points, bands at 1 k-point) to 22 s (90 atoms, 9 k-points, bands at 20 k-points, cell with vacuum) on 16 vCPUs (AMD EPYC), summing to 64 s.", "r²SCAN single point with band energies (30 atoms, 3×3×3 k-mesh, bands at 1 k-point): 14 s on 4 vCPUs (Intel Xeon).", "HSE06 single point, 4 runs: from 10 s (30 atoms, 36 k-points) to 20 s (60 atoms, 4 k-points, cell with vacuum) on 16 vCPUs (AMD EPYC), summing to 66 s.", "Together these used 10 vCPU-hours.", "These runs were for 3 cuts of its faces together."]}}